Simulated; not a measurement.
{"formula": "Y3Zn9Ge2", "space_group": "Immm", "property": "electric field gradients and quadrupole couplings", "method": {"name": "r²SCAN", "program": "dft", "known_error": "In our tests on 74 crystals, 83 quadrupole couplings of various elements lay typically 10% from the measured ones, and within 25% four times in five, though small ones can be far off."}, "notes": ["The gradients are for atoms at rest. Vzz is the tensor's principal value of largest size. A coupling is the size of eQVzz/h, for the isotope's tabulated quadrupole moment Q (Stone, IAEA, INDC(NDS)-0833, 2021). A site's number counts its element's sites in the structure's order."], "caution": "Some of these results are doubtful; see the notes after them.", "structure": {"cell": {"a": 4.214, "b": 9.668, "c": 12.211}, "sites": [["Y", "2a", 0, 0, 0], ["Y", "4i", 0, 0, 0.3102], ["Zn", "2d", 0.5, 0, 0.5], ["Zn", "8l", 0, 0.2713, 0.1468], ["Zn", "8l", 0, 0.3729, 0.3398], ["Ge", "4h", 0, 0.2088, 0.5]], "relaxed_in": "r²SCAN", "starting_structure": "a calculated one from the Alexandria database"}, "values": {"sites": {"Y1": {"Vzz_1e21_V_per_m2": -6.71, "asymmetry": 0.04}, "Y2": {"Vzz_1e21_V_per_m2": 3.21, "asymmetry": 0.81}, "Zn1": {"Vzz_1e21_V_per_m2": -4.45, "asymmetry": 0.1, "Vzz_axis": "along c", "isotope": "67Zn", "quadrupole_coupling_size_MHz": 13.1, "highest_NQR_line_MHz": 3.93}, "Zn2": {"Vzz_1e21_V_per_m2": -5.08, "asymmetry": 0.43, "Vzz_axis": "at 59° to its shortest bond (to Zn)", "isotope": "67Zn", "quadrupole_coupling_size_MHz": 15.0, "highest_NQR_line_MHz": 4.35}, "Zn3": {"Vzz_1e21_V_per_m2": -1.28, "asymmetry": 0.45, "Vzz_axis": "along a", "isotope": "67Zn", "quadrupole_coupling_size_MHz": 3.79, "highest_NQR_line_MHz": 1.1}, "Ge": {"Vzz_1e21_V_per_m2": 8.07, "asymmetry": 0.12, "isotope": "73Ge", "quadrupole_coupling_size_MHz": 38.3, "highest_NQR_line_MHz": 6.37}}}, "ground_state": {"method": "r²SCAN", "program": "dft", "energy_above_hull_meV_per_atom": 111, "magnetic_order": "none"}, "notes_on_the_results": {"notes": ["At Y1, Y2 and Ge, a coarser mesh of k-points may change the gradient by up to a quarter, or by 0.04 × 10²¹ V/m² where it is small.", "Where the asymmetry is near 1, Vzz's sign and axis say little."]}, "run_times": {"this_property": ["r²SCAN single point with electric field gradients, 2 runs (14 atoms): 18 s (375 k-points) and 33 s (768 k-points) on 16 vCPUs (Intel Xeon)."]}}